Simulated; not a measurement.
{"title": "the first reaction of H₂O₂ near the Ge–Si dimer bond of (*Si)₂(*SiH)GeH, on Si(100)-(2×1), with one H on each dimer atom", "sort": "an etchant's first reaction at a bond", "process": "chemical etching, by neutral molecules or atoms in a vacuum, with no ions, light or solvent", "equation": "the surface + H₂O₂(g) → H₂O (near the surface, with no covalent bond to it) + O (on the site's own Ge49 and its neighbour Si52), with the surface's Ge49–Si52 (the named bond) parted", "notation": "A star marks an atom that is bound to the rest of the solid, a dot a dangling bond, and (g) one molecule or atom in the gas.", "surface": "Si(100)-(2×1), with one H on each dimer atom. Ge took the place of the reacting Si atom.", "molecules": ["H₂O₂, hydrogen peroxide"], "method": {"slab": "The slab was cut from the bulk crystal, with 7 atomic layers and an H-capped back. The lowest 2 layers and their H are held. For this record DFT relaxed all but the 32 held atoms of the slab's 80 (GeSi₅₅H₂₄), in a periodic cell of 10.87 by 10.87 Å at 90° (1.18 nm²) that is 25 Å high.", "dft": "Plane-wave PAW DFT, with a cutoff of 540 eV (around which the plane waves fade out), a 2×2 mesh of k-points shifted from Γ by 0.5 and 0.5 of a step, Gaussian smearing of 0.01 eV and a dipole correction. Each gas is one molecule in a box, at the same cutoff. Structures were converged on r²SCAN+rVV10's own forces, to 0.03 eV/Å unless a doubt says otherwise, by our optimiser, in which a learned potential only chooses the next point. Each energy is then a single point with a search for lower electronic states, magnetic ones included. The values in HSE06-D3(BJ), rev-vdW-DF2, RPBE and ωB97M-V are such single points on r²SCAN+rVV10's structures, and not those methods' own minima or saddles. RPBE has no dispersion term, so can put a state that dispersion binds, as it does a large adsorbed molecule, far too high.", "search": "Paths were searched with the potential PET-MAD (PET-MAD-S 1.6, learned from r²SCAN without spin), with D3(BJ) added. From 3 choices of reacting atoms it relaxed 132 poses with the bonds half made, tried to climb from 27 of them to saddles, and drove the bonds from 10 other starts, and found 25 paths, repeats included. The choices were of these sorts: end on; side on. 6 of the lowest paths were then tried in DFT. The record gives one that runs downhill from the gas if there is one, and otherwise the lowest, preferring those without side reactions. Each saddle has a negative curvature in DFT, and was followed down on both sides. A lower path, or another reaction altogether, may exist. Any barrier between the gas and the path's start wasn't searched for in DFT. Beside those counts, a second search from 40 new starts, with another learned potential, offered DFT no further path. Paths that begin after some other reaction were refused. DFT also relaxed an adsorbed form that an earlier search had met on this surface, for this step or another. That gave the adsorbed complex, in which the gas lies 5.2 Å from the nearest of the surface's reacting atoms.", "clusters": "A value “on a cluster” is the slab's in ωB97M-V, plus the named method's less ωB97M-V's on H16GeO2Si8, which is cut from each structure around the reacting atoms, with H on its 12 cut bonds. A gas is its own cluster. Those runs are the DFT code's, all-electron and scalar-relativistic, with the functionals in x2c-TZVPPall with added diffuse functions, and with no counterpoise correction. CCSD(T) is on restricted Hartree–Fock orbitals, with a frozen core and frozen natural orbitals, in x2c-TZVPPall, and MP2 adds the step to x2c-QZVPPall with diffuse functions, without extrapolating. Whatever the cluster leaves out, such as most of a molecule's binding by dispersion, stays the hybrid's. As a test of the cut, the change from r²SCAN+rVV10 to ωB97M-V in the barrier differs by 0.01 eV between cluster and slab, or 2% of that value.", "zero_point_terms": "They are harmonic, from the vibrations of 10 atoms at and around the reacting bonds, with all the others held.", "warnings": "The optimiser's points go through the program's interface for dynamics, which can warn of a trajectory's energy whenever the search jumps to an unrelated structure. A real change of electronic state at a given structure shows against its single point, and is then listed as a doubt."}, "known_errors": ["Where 17 saddles from the same search were set against experiments, mostly for small molecules on silicon and metals, r²SCAN+rVV10's energy from the gas was off by 0.38 eV on average (70% of their mean size), and too low in 16. Against seven measured activation energies of eliminations from silanes, halodisilanes and germanes in the gas, r²SCAN+rVV10 with zero-point terms was off by 0.18 eV on average (8%), and missed our mark on the changes between like reactions (0.28 eV off, or about 100% of their mean size). On those molecules ωB97M-V (7%) and CCSD(T) (5%) met our marks. The highest step of one atom's removal didn't predict the measured activation energies of eight whole etches of Si and SiO₂, and missed our mark. Three of those, all by halogens or their atoms, had a stage for which no path to a stable product was found, and the other five were off by 0.8 eV on average (about 80%).", "In a random 44 steps with a whole barrier, a harder search from another seed moved that by a mean 0.04 eV (3%), and lowered no highest saddle by over 0.05 eV, but in two it found only a barrier 0.3 or 0.5 eV (5 or 48%) higher. Of eight with a partial or stray path, it lowered one by 1.05 eV (75% of those barriers' mean). Of 11 with no barrier, it gave a saddle in one. ", "Energies are electronic ones, extrapolated to no smearing, with no zero-point, thermal or entropy terms and no spin–orbit coupling. They hold for this slab and coverage, and the slab's size wasn't varied for this case.", "Only this bond was searched, so the etchant may react more easily at another. "], "doubts": ["This is the flat monohydride, whereas a wafer that was last cleaned in HF is rougher and richer in H.", "Some of these results are doubtful; see the notes after them."], "reacting_bonds": {"mechanism_searched": "A search for the cleavage of just this bond found no path from the whole etchant and surface. So this one asked only for one O–O bond's parting beside it, and the equation tells what followed.", "how_the_search_began": "end on", "bonds_to_break": ["O81–O82"], "pairs_that_the_search_drew_together": ["Si52–O81"]}, "outcome": "One saddle was found on the path.", "values": [{"quantity": "barrier", "definition": "The energy of the saddle less that of the adsorbed complex. The path itself starts 0.06 eV above the latter, and no barrier between those two was calculated.", "eV": {"r²SCAN+rVV10": 0.79, "CCSD(T) on a cluster": 1.18, "HSE06-D3(BJ)": 1.14, "rev-vdW-DF2": 0.61, "RPBE": 0.67, "ωB97M-V": 1.39}, "agreement": "The slab's 4 methods with dispersion span 0.78 eV, or 99% of r²SCAN+rVV10's value.", "zero_point_term_to_add_eV": {"r²SCAN+rVV10": -0.05}}, {"quantity": "saddle's energy from the gas", "definition": "The energy of the saddle less that of the reactants apart. It's negative where the saddle lies below the gas's level.", "eV": {"r²SCAN+rVV10": 0.49, "CCSD(T) on a cluster": 0.89, "HSE06-D3(BJ)": 0.88, "rev-vdW-DF2": 0.35, "RPBE": 0.81, "ωB97M-V": 1.09}, "agreement": "The slab's 4 methods with dispersion agree on the sign, and span 0.74 eV, or 151% of r²SCAN+rVV10's value. RPBE, without dispersion, has the same sign as r²SCAN+rVV10.", "zero_point_term_to_add_eV": {"r²SCAN+rVV10": -0.01}}, {"quantity": "reverse barrier", "definition": "The energy of the saddle less that of the path's end.", "eV": {"r²SCAN+rVV10": 5.18, "CCSD(T) on a cluster": 5.65, "HSE06-D3(BJ)": 5.41, "rev-vdW-DF2": 4.78, "RPBE": 4.7, "ωB97M-V": 5.83}, "agreement": "The slab's 4 methods with dispersion span 1.05 eV, or 20% of r²SCAN+rVV10's value.", "zero_point_term_to_add_eV": {"r²SCAN+rVV10": -0.06}}, {"quantity": "largest rise", "definition": "Each method's own largest rise from one state to a later one, between the reactants and the products, among the states that it calculated. In r²SCAN+rVV10 it's from the adsorbed complex to the saddle.", "eV": {"r²SCAN+rVV10": 0.79, "CCSD(T) on a cluster": 1.18, "HSE06-D3(BJ)": 1.14, "rev-vdW-DF2": 0.61, "RPBE": 0.81, "ωB97M-V": 1.39}, "agreement": "The slab's 4 methods with dispersion span 0.78 eV, or 99% of r²SCAN+rVV10's value.", "zero_point_term_to_add_eV": {"r²SCAN+rVV10": -0.05}}, {"quantity": "adsorption energy", "definition": "The energy of the adsorbed complex less that of the reactants apart. It's negative where the gas binds, before it reacts. Only places near the reacting sites were searched.", "eV": {"r²SCAN+rVV10": -0.31, "CCSD(T) on a cluster": -0.29, "HSE06-D3(BJ)": -0.27, "rev-vdW-DF2": -0.27, "RPBE": 0.15, "ωB97M-V": -0.3}, "agreement": "The slab's 4 methods with dispersion agree on the sign, and span 0.04 eV, or 13% of r²SCAN+rVV10's value. RPBE, without dispersion, has the opposite sign to r²SCAN+rVV10.", "zero_point_term_to_add_eV": {"r²SCAN+rVV10": 0.04}}, {"quantity": "reaction energy", "definition": "The energy of the path's end less that of the reactants apart. It's negative where the step releases energy. The product is the minimum in which this path ends, and may not be the lowest.", "eV": {"r²SCAN+rVV10": -4.69, "CCSD(T) on a cluster": -4.77, "HSE06-D3(BJ)": -4.54, "rev-vdW-DF2": -4.43, "RPBE": -3.89, "ωB97M-V": -4.74}, "agreement": "The slab's 4 methods with dispersion agree on the sign, and span 0.31 eV, or 7% of r²SCAN+rVV10's value. RPBE, without dispersion, has the same sign as r²SCAN+rVV10.", "zero_point_term_to_add_eV": {"r²SCAN+rVV10": 0.04}}], "rate_constants": {"about": "log₁₀ of rates in s⁻¹ over one saddle at one site, by harmonic transition-state theory. Each takes its method's energies, and r²SCAN+rVV10's quantum vibrations of the atoms that the zero-point terms cover, with those under 50 cm⁻¹ raised to that. The spread is that of the methods with dispersion. It isn't the whole error, since tunnelling, other paths, anharmonic motion and the other atoms' entropy are left out. None is given where a barrier is too low for the theory, or from a molecule that the method binds by under 3kT. They haven't been checked against measurements, and aren't rates of growth or etching.", "tables": [{"of": "From the gas over the saddle. It's for a free site and an ideal gas at 1 Torr, and holds while adsorbed molecules mostly desorb again. None is given where they would mostly fill the site.", "rates": [{"celsius": 25, "log10_per_second": {"r²SCAN+rVV10": -6.2, "CCSD(T) on a cluster": -12.9, "HSE06-D3(BJ)": -12.7, "rev-vdW-DF2": -3.8, "RPBE": -11.6, "ωB97M-V": -16.3}, "spread_in_decades": 12.5}, {"celsius": 250, "log10_per_second": {"r²SCAN+rVV10": -2.4, "CCSD(T) on a cluster": -6.3, "HSE06-D3(BJ)": -6.2, "rev-vdW-DF2": -1.1, "RPBE": -5.6, "ωB97M-V": -8.3}, "spread_in_decades": 7.2}, {"celsius": 600, "log10_per_second": {"r²SCAN+rVV10": -0.3, "CCSD(T) on a cluster": -2.6, "HSE06-D3(BJ)": -2.5, "rev-vdW-DF2": 0.5, "RPBE": -2.1, "ωB97M-V": -3.7}, "spread_in_decades": 4.2}]}, {"of": "From the adsorbed complex over the saddle. The molecule can desorb instead, so this doesn't rank gases by how readily they react.", "rates": [{"celsius": 25, "log10_per_second": {"r²SCAN+rVV10": -0.4, "CCSD(T) on a cluster": -7.0, "HSE06-D3(BJ)": -6.3, "rev-vdW-DF2": 2.6, "RPBE": null, "ωB97M-V": -10.6}, "spread_in_decades": 13.2}, {"celsius": 250, "log10_per_second": {"r²SCAN+rVV10": 5.0, "CCSD(T) on a cluster": 1.3, "HSE06-D3(BJ)": 1.7, "rev-vdW-DF2": 6.8, "RPBE": null, "ωB97M-V": -0.7}, "spread_in_decades": 7.5}, {"celsius": 600, "log10_per_second": {"r²SCAN+rVV10": 8.0, "CCSD(T) on a cluster": 5.8, "HSE06-D3(BJ)": 6.0, "rev-vdW-DF2": 9.0, "RPBE": null, "ωB97M-V": 4.5}, "spread_in_decades": 4.5}]}, {"of": "Backwards from the path's end over the saddle.", "rates": [{"celsius": 25, "log10_per_second": {"r²SCAN+rVV10": -74.5, "CCSD(T) on a cluster": -82.5, "HSE06-D3(BJ)": -78.4, "rev-vdW-DF2": -67.7, "RPBE": -66.4, "ωB97M-V": -85.5}, "spread_in_decades": 17.8}, {"celsius": 250, "log10_per_second": {"r²SCAN+rVV10": -37.2, "CCSD(T) on a cluster": -41.7, "HSE06-D3(BJ)": -39.4, "rev-vdW-DF2": -33.3, "RPBE": -32.5, "ωB97M-V": -43.4}, "spread_in_decades": 10.1}, {"celsius": 600, "log10_per_second": {"r²SCAN+rVV10": -17.3, "CCSD(T) on a cluster": -20.0, "HSE06-D3(BJ)": -18.6, "rev-vdW-DF2": -15.0, "RPBE": -14.5, "ωB97M-V": -21.0}, "spread_in_decades": 6.0}]}]}, "states": {"about": "All of these are r²SCAN+rVV10's, unless a key names another method. An atom's number is its place in the cell, and a bonded neighbour is any atom within about 1.3 times the sum of the covalent radii, which at a saddle can be a mere contact. Energies count from the surface before the step, with any arriving gas far away. An imaginary wavenumber is from DFT's curvature along a direction that the optimiser's model gave, so its size is a lower limit. Stiff vibrations are the harmonic ones above 1300 cm⁻¹, of the atoms around the reacting bonds alone. Bader's charges are left out where their basins were doubtful, and on a slab with covalent bonds between like atoms, where their signs can mislead. Löwdin's are on another scale, and are too positive by the electrons that their orbitals miss, as their mean shows. A slab's gap and edges are those of the whole thin slab at its k-points, surface states and underside included, so they aren't the material's own. Those points omit Γ, so they can overstate even the slab's gap, and serve only to compare states. Where a molecule has no bound empty level, its LUMO is a state of its box. The dipole is the whole cell's, and is positive where its positive end is on top.", "in_order": [{"state": "the surface before the step", "is": "a minimum", "stiff_vibrations_per_cm": [2065, 2160], "bonded_neighbours_Å": {"Si52": "H76 1.49, Si43 2.35, Si44 2.35, Ge49 2.45"}, "loewdin_charges_e": {"Si52": 0.18, "mean of all atoms": 0.04}, "gap_eV": {"r²SCAN+rVV10": 1.7, "HSE06-D3(BJ)": 2.12}, "band_edges_from_the_vacuum_eV": {"r²SCAN+rVV10": {"highest_filled": -5.23, "lowest_empty": -3.53}, "HSE06-D3(BJ)": {"highest_filled": -5.47, "lowest_empty": -3.34}}, "dipole_e_Å": 0.04}, {"state": "the arriving gas", "is": "a molecule of H₂O₂", "lengths_Å": {"O81–O82": 1.45}, "stiff_vibrations_per_cm": [1335, 1441, 3755, 3759], "bonded_neighbours_Å": {"O81": "H83 0.97, O82 1.45", "O82": "H84 0.97, O81 1.45"}, "loewdin_charges_e": {"O81": -0.36, "O82": -0.36, "mean of all atoms": 0.04}, "homo_lumo_gap_eV": {"r²SCAN+rVV10": 5.96, "HSE06-D3(BJ)": 7.36}}, {"state": "the adsorbed complex", "is": "a minimum off the path, the lowest that was found with the gas whole, which may lie at another site", "energy_eV": -0.31, "lengths_Å": {"O81–O82": 1.45, "H84–H80": 1.82, "H83–H77": 1.94}, "stiff_vibrations_per_cm": [1357, 1425, 2095, 2158, 3637, 3658], "bonded_neighbours_Å": {"H77": "Si53 1.50", "H80": "Si56 1.50", "O81": "H83 0.97, O82 1.45", "O82": "H84 0.97, O81 1.45", "H83": "O81 0.97", "H84": "O82 0.97"}, "loewdin_charges_e": {"H77": -0.07, "H80": -0.09, "O81": -0.35, "O82": -0.34, "H83": 0.42, "H84": 0.42, "mean of all atoms": 0.04}, "gap_eV": {"r²SCAN+rVV10": 1.69, "HSE06-D3(BJ)": 2.12}, "dipole_e_Å": -0.03}, {"state": "the path's start", "is": "a minimum", "energy_eV": -0.24, "lengths_Å": {"O81–O82": 1.45, "Si52–O81": 3.29}}, {"state": "the saddle", "is": "a saddle", "energy_eV": 0.49, "lengths_Å": {"O81–O82": 1.69, "Si52–O81": 1.99}, "imaginary_wavenumber_per_cm": 378, "stiff_vibrations_per_cm": [2011, 2120, 3701, 3728], "bonded_neighbours_Å": {"Si52": "H76 1.50, O81 1.99, Si43 2.36, Si44 2.41, Ge49 2.68", "O81": "H83 0.97, Si52 1.99", "O82": "H84 0.97"}, "loewdin_charges_e": {"Si52": 0.39, "O81": -0.4, "O82": -0.45, "mean of all atoms": 0.04}, "gap_eV": {"r²SCAN+rVV10": 1.28, "HSE06-D3(BJ)": 1.86}, "dipole_e_Å": -0.04}, {"state": "the path's end", "is": "a minimum", "energy_eV": -4.69, "lengths_Å": {"O81–O82": 2.79, "Si52–O81": 1.65}, "stiff_vibrations_per_cm": [1635, 2072, 2160, 3623, 3871], "bonded_neighbours_Å": {"Si52": "H76 1.49, O81 1.65, Si44 2.35, Si43 2.36", "O81": "Si52 1.65, Ge49 1.83", "O82": "H84 0.96, H83 0.97"}, "loewdin_charges_e": {"Si52": 0.73, "O81": -0.76, "O82": -0.74, "mean of all atoms": 0.04}, "gap_eV": {"r²SCAN+rVV10": 1.68, "HSE06-D3(BJ)": 2.12}, "dipole_e_Å": 0.06, "other_bonds_since_the_reactants": "Ge49–O81 and O82–H83 formed, and Ge49–Si52 and O81–H83 parted"}]}, "structures": {"about": "Positions in Å of the reacting groups and the atoms that hold them, with the vacuum along +z. The minima and saddles are r²SCAN+rVV10's. The slab is periodic in its plane, so two bonded atoms may be printed a cell apart.", "the path's start": "Si43 4.01 1.44 13.74; Si44 6.72 4.15 13.73; Ge49 3.23 4.94 14.99; Si52 4.96 3.21 14.97; H76 5.38 2.82 16.35; O81 2.83 2.79 17.45; O82 3.20 1.74 18.37; H83 1.93 3.00 17.76; H84 3.10 0.96 17.79", "the saddle": "Si43 4.02 1.43 13.76; Si44 6.66 4.15 13.72; Ge49 3.19 5.00 14.98; Si52 5.03 3.06 15.13; H76 6.00 2.51 16.13; O81 3.70 2.99 16.61; O82 3.76 1.91 17.91; H83 3.79 3.76 17.19; H84 3.14 1.28 17.53", "the path's end": "Si43 4.01 1.41 13.75; Si44 6.75 4.14 13.72; Ge49 2.93 5.24 15.03; Si52 5.20 2.98 15.06; H76 5.89 2.30 16.19; O81 4.15 4.07 15.73; O82 2.64 2.68 17.63; H83 3.26 3.26 17.16; H84 2.52 3.08 18.49"}, "notes_on_the_results": {"doubts": ["By the path's end, Ge49–Si52 and O81–H83 parted too. The search didn't ask for that, and the energies include it."]}, "run_times": ["r²SCAN+rVV10 relaxation, with the learned potential PET-MAD choosing the steps, 13 runs (80 to 84 atoms): 42 to 86 s each on 16 vCPUs (AMD EPYC, Intel Xeon, Intel Xeon Platinum 8488C).", "r²SCAN+rVV10 single point, with a search for lower electronic states, 16 runs (80 to 84 atoms): 47 to 128 s each on 16 vCPUs (AMD EPYC, Intel Xeon, Intel Xeon 6975P-C).", "search for the step's paths with the learned potential PET-MAD and D3(BJ), 2 runs (84 atoms): 1,646 to 5,360 s each on 16 vCPUs (AMD EPYC).", "starts for a second search with the learned potential PET-MAD and D3(BJ), 2 runs (84 atoms): 185 to 301 s each on 8 vCPUs (AMD EPYC).", "searches for saddles and their ends with a learned potential, and not DFT, 2 runs (84 atoms): 40 to 99 s each on one shared H100.", "r²SCAN+rVV10 relaxation of a molecule in the DFT code, with the learned potential PET-MAD choosing the steps (4 atoms): 34 s on 8 vCPUs (Intel Xeon).", "r²SCAN+rVV10 single point of a molecule in the DFT code, with a search for lower electronic states (4 atoms): 22 s on 8 vCPUs (AMD EPYC).", "r²SCAN+rVV10 search for saddles and their ends in the DFT code, with the learned potential PET-MAD choosing the steps, 2 runs (84 atoms): 1,334 to 1,747 s each on 16 vCPUs (AMD EPYC).", "search for the lowest product with the learned potential PET-MAD and D3(BJ) (84 atoms): 217 s on 16 vCPUs (Intel Xeon).", "rev-vdW-DF2 single point of a molecule in the DFT code, with a search for lower electronic states (4 atoms): 14 s on 8 vCPUs (AMD EPYC).", "RPBE single point of a molecule in the DFT code, with a search for lower electronic states (4 atoms): 11 s on 8 vCPUs (AMD EPYC).", "HSE06-D3(BJ) single point of a molecule in the DFT code, with a search for lower electronic states (4 atoms): 21 s on 8 vCPUs (AMD EPYC).", "ωB97M-V single point of a molecule in the DFT code, with a search for lower electronic states (4 atoms): 61 s on 8 vCPUs (AMD EPYC).", "rev-vdW-DF2 single point, with a search for lower electronic states, 3 runs (80 to 84 atoms): 34 to 89 s each on 16 vCPUs (AMD EPYC, Intel Xeon Platinum 8488C).", "RPBE single point, with a search for lower electronic states, 3 runs (80 to 84 atoms): 62 to 69 s each on 16 vCPUs (AMD EPYC 9755, Intel Xeon).", "HSE06-D3(BJ) single point, with a search for lower electronic states, 2 runs (80 to 84 atoms): 14 s each on one H200.", "ωB97M-V single point, with a search for lower electronic states, 2 runs (80 to 84 atoms): 33 to 34 s each on one H200.", "r²SCAN+rVV10 force constants by finite differences in the DFT code, 7 runs (80 to 84 atoms): 267 to 958 s each on 16 vCPUs (AMD EPYC, AMD EPYC 9755, Intel Xeon).", "r²SCAN+rVV10 force constants by finite differences in the DFT code (4 atoms): 80 s on 8 vCPUs (AMD EPYC).", "HSE06-D3(BJ) single point, with a search for lower electronic states (84 atoms): 17 s on one H100.", "ωB97M-V single point, with a search for lower electronic states (84 atoms): 37 s on one H100.", "rev-vdW-DF2 single points on 3 structures in the DFT code, with a search for lower electronic states (84 atoms): 220 s on 16 vCPUs (AMD EPYC 9755).", "RPBE single points on 3 structures in the DFT code, with a search for lower electronic states (84 atoms): 180 s on 16 vCPUs (AMD EPYC 9755).", "HSE06-D3(BJ) single points on 3 structures in the DFT code, with a search for lower electronic states (84 atoms): 72 s on one H100.", "ωB97M-V single points on 3 structures in the DFT code, with a search for lower electronic states (84 atoms): 125 s on one H100.", "single points of a molecule or a capped cluster in HSE06-D3(BJ), ωB97M-V, r²SCAN+rVV10, in a triple-zeta basis, in the DFT code, 5 runs (4 to 27 atoms): 7 to 63 s each on 8 vCPUs (AMD EPYC, AMD EPYC 9755).", "CCSD(T) of a molecule or a capped cluster in a triple-zeta basis, with MP2 in a quadruple-zeta one, in the DFT code, 4 runs (23 to 27 atoms): 150 to 403 s each on 32 vCPUs (AMD EPYC, AMD EPYC 9755, Intel Xeon).", "CCSD(T) of a molecule or a capped cluster in a triple-zeta basis, with MP2 in a quadruple-zeta one, in the DFT code (4 atoms): 7 s on 8 vCPUs (AMD EPYC).", "search for open lines to the bond with the learned potential PET-MAD and D3(BJ) (84 atoms): 411 s on 16 vCPUs (Intel Xeon).", "r²SCAN+rVV10 search for a direct attack in the DFT code, with the learned potential PET-MAD choosing the steps (84 atoms): 387 s on 16 vCPUs (AMD EPYC).", "search for an intact product with the learned potential PET-MAD and D3(BJ) (84 atoms): 421 s on 16 vCPUs (AMD EPYC)."]}